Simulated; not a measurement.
{"formula": "YCd4O(BO3)3", "space_group": "Cm", "property": "the gap and the moments in a hybrid functional", "method": {"name": "a hybrid functional, starting from the crystal as relaxed in r²SCAN", "program": "dft", "settings": {"hybrid": "B3LYP"}, "run_in": "B3LYP", "as_run": ["The DFT code calculated the crystal as relaxed in r²SCAN, with no atom moved, in B3LYP, which has 20% exact exchange at every range, with parameters fitted to molecules."], "in_general": "Bands and any moments are made self-consistent in the hybrid from the ground state's magnetic order, with atoms held and without spin–orbit coupling. The less a crystal screens, the more exact exchange it needs. In our tests against 125 nonmagnetic solids' measured gaps, HSE06 was mostly nearer where PBE0 gave under 5 eV, which averaged 0.5 too wide. PBE0 was nearer above. Beyond 6.5 eV both fell short. The DFT code gives the levels and the moments, and our own scripts find the band edges among them."}, "notes": ["The DFT code calculated the crystal as relaxed in r²SCAN, with no atom moved, in B3LYP, which has 20% exact exchange at every range, with parameters fitted to molecules."], "structure": {"cell": {"a": 7.924, "b": 15.726, "c": 3.491, "beta": 99.99}, "sites": [["Y", "2a", 0.0006, 0, -0.0041], ["Cd", "4b", 0.1401, 0.3882, 0.3351], ["Cd", "4b", 0.2615, 0.184, 0.6337], ["B", "2a", 0.3693, 0, 0.7062], ["B", "4b", 0.4513, 0.3039, 0.0868], ["O", "2a", 0.195, 0, 0.5832], ["O", "2a", 0.8236, 0, 0.4231], ["O", "4b", 0.0879, 0.1417, 0.0681], ["O", "4b", 0.2901, 0.324, 0.8919], ["O", "4b", 0.4556, 0.0763, 0.7671], ["O", "4b", 0.476, 0.2323, 0.3129]], "relaxed_in": "r²SCAN", "starting_structure": "a measured one from the Crystallography Open Database"}, "values": {"band_gap_by_B3LYP_in_eV": 4.09}, "notes_on_the_results": {"notes": ["Band gap (B3LYP): 4.09 eV, indirect, from the zone-boundary point k = (0, 1, 0) to Γ. The least direct gap is 4.24 eV, at Γ. r²SCAN's own gap is 2.66 eV, and its least direct gap is 2.81 eV. Here k is in the reciprocal axes of the conventional cell."]}, "run_times": {"this_calculation": ["B3LYP single point with band energies (18 atoms, 48 k-points, bands at 3 k-points): 1.8 min on 16 vCPUs (Intel Xeon)."]}}